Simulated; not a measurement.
{"fragment": "MoBr4", "formula": "MoBr4", "covered_by": "Mo*, 24 in the cell, or 19.4 a nm²", "face": "tetragonal MoSi₂(112)", "about": "Part of a network of reactions for the thermal atomic layer deposition of MoSi2 on itself. The slab was cut from the crystal at rev-vdW-DF2's lattice (a = 3.215, c = 7.867 Å), and is 8.3 Å thick, with its lowest 57% of atoms held and Si outermost. In rev-vdW-DF2 it had the lowest surface energy of 19 endings of 9 low-index faces that aren't polar, each in its smallest cell, at chemical potentials midway between those of the film's equilibria with its two neighbouring solids. In rev-vdW-DF2's tests of this slab with Cl, CO and an adatom, a finer k-mesh than the energies' moved an energy of adsorption by up to 0.02 eV (1.8%), a wider cell (where the site was the same) by 0.03 eV (2.3%), and more held layers by 0.09 eV (7.4%), where the percentages are of those energies' mean size. Its outer atoms shift off their symmetric places, in patterns that lie within 0.02 eV a cell of one another. The film is taken to be this form of the crystal, though it may grow in another, or be amorphous.", "method": "Plane-wave PAW DFT in our DFT code. rev-vdW-DF2 made the structures and vibrations, from starts that learned potentials proposed, and r²SCAN+rVV10, optB88-vdW and RPBE are single points on those structures. optB88-vdW is close kin to rev-vdW-DF2, so their agreement shows little. RPBE has no dispersion, so it binds large fragments too weakly, to the slab and to each other. A star marks what is adsorbed. Energies are electronic, with no zero-point energy unless they say so. PET-MAD ran with D3 dispersion. The slab is Mo24Si60, with its lowest 48 atoms held, in a cell of 1.24 nm² by 27.5 Å, with a dipole correction. Its k-mesh is 2×2 shifted for structures and 3×3 for energies, which are extrapolated from a Gaussian smearing of 0.2 eV. Each energy had a search for lower electronic states. rev-vdW-DF2's also tested for a magnet, and the other methods have spin only where it found one. In a bond or a structure the slab's atoms are marked (s) and the layer's (l), and z is from the slab's highest atom under the layer alone. Atoms count as bonded within 1.22 times the sum of their covalent radii plus 0.1 Å, and hollows of different stacking aren't told apart. Wavenumbers are with the slab held still, so by the reduced mass the stretch of a bond to one of its atoms is too low, by up to about half where that atom is much the lighter. The layer is held still too, so the stretch of a heavy atom's bond to one of its light atoms can be several times too low. The layer serves as the surface. Its atoms stay near their places in the lowest arrangement found in which all touch the slab, and none of the slab's moves by over about 1.8 Å. Each energy is taken against that layer alone. Whatever the equation names is added to the whole layer. Whether such a layer would form, or last at a process's temperature, isn't tested here.", "the_layer_alone_in_rev-vdW-DF2": {"copies_by_their_bonds": {"Mo to 1 Si": 9, "Mo to 2 Mo and 5 Si": 6, "Mo to 1 Mo and 2 Si": 3, "Mo to 1 Mo and 3 Si": 3, "Mo to 2 Si": 3}, "contacts_of_bonding_length_between_copies": {"Mo–Mo": 73}}, "known_errors": ["Against 9 binding energies of H, O and small molecules on Ru, Rh and Ir, derived from measurements, the mean absolute error was 0.33 eV (29% of the mean size) in rev-vdW-DF2, 0.49 (43%) in r²SCAN+rVV10, 0.33 (29%) in optB88-vdW and 0.29 (25%) in RPBE. In rev-vdW-DF2, all of them were too strong. RPBE's error is mostly that of NH₃ and two alkanes, which it binds too weakly or not at all. In rev-vdW-DF2, 7 differences between them of over 0.2 eV (0.61 on average) were 25% off, and 100% had the right sign. So rev-vdW-DF2 missed our pass mark (0.2 eV and 25%, with differences under 50% off and 85% right in sign). Trends between faces are barely tested. No measured case had a halogen, a precursor or a large ligand, or was on Mo or a compound.", "In all 26 whole reactions that were checked against tabulated enthalpies (of metal halides, carbonyls and RuO₄), all four methods put the way from the gaseous precursor to the film too far uphill, by a mean 1.6 to 1.9 eV a molecule (47% to 57% of the mean size). Their spread doesn't show this error, and how it's shared among the steps is unknown.", "That check is of clean faces. Among spectators only two values were checked, water's binding among O on Ru and CO's barrier to burning among O on Rh (with 0.44 of a layer, against the measured 0.5), and the mean absolute error was 0.18 eV (20% of the mean size) in rev-vdW-DF2, 0.33 (37%) in r²SCAN+rVV10, 0.18 (21%) in optB88-vdW and 0.27 (30%) in RPBE. These are too few for a pass.", "A lower arrangement may exist. A fragment that is no step's reactant has seldom had such a start.", "Of 161 random states and tops on covered faces, a search twice as long from another seed found one lower by over 0.1 eV for 29 (18%), by 1.12 eV at most, and only a higher one for 25. It found one for 1 of the 2 that had none.", "In 14 random cases with no spin in the narrower cells, VASP's r²SCAN+rVV10 gave the saddles' heights over their two ends within 0.008 eV of this program's on average (1.0% of their mean size), and 0.04 eV at worst."], "search": "The learned potential PET-MAD relaxed 112 starts, and then 96 changes to the lowest. The starts brought the free molecule down onto the layer, and as that could bond its centre to the surface, 72 more were docked. Another learned potential relaxed the lowest again, with more starts. DFT relaxed 4 of the proposed structures.", "reaction": "MoBr4(g) → MoBr4*", "its_energy_eV": {"covered": {"rev-vdW-DF2": -8.03, "r²SCAN+rVV10": -8.42, "optB88-vdW": -7.88, "RPBE": -5.95, "range": "2.47 eV, 33% of their mean size (0.54 eV without RPBE)", "signs": "agree"}}, "in_rev-vdW-DF2": {"bonded": "Mo to 5 Mo; Br to 2 Mo (×3); Br to 1 Mo", "bonds_to_the_slab_Å": {"Mo1–Mo(l)": [2.34, 2.77, 2.79, 2.85, 3.24], "Br2–Mo(l)": [2.62, 2.64], "Br3–Mo(l)": [2.51], "Br4–Mo(l)": [2.63, 2.68], "Br5–Mo(l)": [2.58, 2.77]}, "own_bonds_Å": {"Mo1–Br3": 2.92, "Mo1–Br4": 2.81, "Mo1–Br5": 2.73}, "bader_charge_e": -1.61, "bader_charges_e": {"Mo1": 0.45, "Br2": -0.52, "Br3": -0.52, "Br4": -0.53, "Br5": -0.5}, "work_function_eV": {"the_layer_alone": 4.26, "with_it": 4.54}, "wavenumbers_cm-1": "36 49 56 65 70 84 87 102 121 134 155 159 172 178 201", "structure_Å": "Mo1 0.00 0.00 3.54; Br2 3.05 -0.22 4.54; Br3 -2.36 -0.21 5.26; Br4 -0.06 -2.72 4.27; Br5 -0.22 2.52 4.56; Mo(l) 1.08 2.35 2.34; Mo(l) -0.49 0.56 1.32; Mo(l) -1.54 -2.44 2.05; Mo(l) 2.32 -0.25 2.01; Mo(l) -2.65 -0.20 2.77; Mo(l) 4.78 -1.04 2.75; Mo(l) 1.14 -4.08 2.36; Mo(l) -1.52 3.07 2.18"}, "notes": ["So that value says nothing of the layer's effect, and isn't given."], "doubts": ["Some of these results are doubtful; see the notes after them."], "notes_on_the_results": {"doubts": ["In rev-vdW-DF2 3 of 4 starts of MoBr4* didn't stay as they were. The lowest of those became MoBr* + 3 Br*, 1.74 eV below the given state, which may be short-lived.", "On PET-MAD 104 of 112 starts of MoBr4* broke up, so it may split as it lands. Its state is only the lowest that stayed whole."]}, "run_times": ["a search for a fragment's layers with the learned potential PET-MAD (112 atoms): 2,851 s on 16 vCPUs (AMD EPYC).", "anneals by molecular dynamics, and relaxations with a learned potential, and not DFT (108 atoms): 99 s on one shared H100.", "relaxations with a learned potential, and not DFT, 2 runs (108 to 113 atoms): 1 to 32 s each on one shared H100.", "rev-vdW-DF2 relaxation of a slab in our DFT code, 9 runs (108 to 113 atoms): 120 to 440 s each on 16 vCPUs (AMD EPYC, Intel Xeon).", "rev-vdW-DF2 single point on a slab in our DFT code, with a search for lower electronic states, 4 runs (108 to 113 atoms): 69 to 441 s each on 16 vCPUs (AMD EPYC, Intel Xeon).", "a search for a fragment's poses with the learned potential PET-MAD (113 atoms): 2,326 s on 16 vCPUs (AMD EPYC).", "r²SCAN+rVV10 single point on a slab in our DFT code, with a search for lower electronic states, 2 runs (108 to 113 atoms): 256 to 547 s each on 16 vCPUs (AMD EPYC, Intel Xeon).", "optB88-vdW single point on a slab in our DFT code, with a search for lower electronic states, 2 runs (108 to 113 atoms): 135 to 152 s each on 16 vCPUs (Intel Xeon).", "RPBE single point on a slab in our DFT code, with a search for lower electronic states, 2 runs (108 to 113 atoms): 54 to 173 s each on 16 vCPUs (AMD EPYC, Intel Xeon).", "rev-vdW-DF2 force constants of an adsorbate by finite differences in our DFT code (113 atoms): 898 s on 16 vCPUs (Intel Xeon)."]}